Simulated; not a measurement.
{"title": "The residual resistivity of HfN (rock salt) with Ta on sites of Hf, 12.0 for each 100 of all its sites, which is 24% of its Hf sites", "composition, at.%": {"Hf": 38.0, "N": 50.0, "Ta": 12.0}, "the perfect crystal": "HfN (rock salt), Fm-3m (225)", "series": ["The residual resistivity of HfN (rock salt) with Ta on sites of Hf", "The residual resistivity of HfN (rock salt) with defects, about 12 for each 100 of all the crystal's sites", "The residual resistivity of nitrides with Ta on sites of the other element, about 12 for each 100 of all the crystal's sites"], "method": "The Kubo–Greenwood formula, summed by our own script on the levels and velocities of plane-wave PAW DFT in VASP 6.6.1, in r²SCAN, PBEsol and LDA, all on structures that PBEsol relaxed at 520 eV on 2×2×2 k-points. Each method has one self-consistent run on each cell, on 8 other inequivalent k-points, at 400 eV, with a Gaussian smearing of 0.1 eV and the PBE PAW datasets N, Hf_pv and Ta. The runs have no spin, and no moments were tried. A periodic cell conducts perfectly by itself, so each one's conductivity, as a mean over directions, was summed with an added scattering rate η of 0.1 to 0.5 eV (a Lorentzian's half width), and fitted to 1/(ρ + aη) + cη. The result is the cells' mean ρ, and the extrapolation is our own. The atoms are at rest, so it leaves out phonons, as well as grain boundaries, surfaces, spin–orbit coupling and localisation beyond the cell.", "structures found by": "Three supercells of different shapes each had 104 Hf and 104 N sites. In each, 25 random Hf atoms were replaced by Ta. Each cell was shaken and relaxed on the learned potential PET-MAD, and PBEsol then relaxed its atoms and its cell. The disorder is frozen in, and wasn't annealed. We didn't calculate whether the crystal would hold so much, or would hold it in this form, so a real film may instead have other defects, clusters or a second phase.", "our tests": "We compared about 680 of our results with about 3 defects for each 100 sites, in PBEsol, with the dilute limit by another method and program, which they needn't match exactly. In hosts with ample carriers, about 530 defects with no spin gave a median of 0.99 times that limit, with four fifths between 0.78 and 1.22 times, and all between 0.3 and 2.5. Another 70 weak scatterers, whose limit is under 5 µΩ·cm, gave 0.8 to 2.3 times, and 34 that were run with spin 0.2 to 1.9. In semimetals and other hosts with few carriers, 46 gave 0.1 to 3.3 times. That leaves out the cases that we call unresolved and ten whose guests lay in another place, and no larger amount was compared. The functionals share these errors, so their spread is no bound on them.", "lab check": "This method narrowly passed its lab check on crystals. r²SCAN (or PBEsol, for three with moments) was off by a factor of 1.32 on average, where our limit for passing is 1.35, against the measured residual resistivities of 21 crystals with 2 to 26% of vacancies or solutes. It gave 0.6 to 1.3 times the measured value, but 3.5 times for one nitride whose perfect crystal is unstable. It put in the right order all ten pairs that differ only in amount, and whose measured values differ by over 20%. None had interstitials or exchanged atoms, and none was of NiAl, TiN, Ru, Mo, Rh or Ir.", "results": {"r²SCAN": {"the residual resistivity, in µΩ·cm": 24.9, "the same from each cell alone, µΩ·cm": [27.2, 25.6, 21.8], "the same from η of 0.2 to 0.6 eV, µΩ·cm": 28.3, "the same for the perfect crystal, which should give zero, µΩ·cm": 0.1, "states at the Fermi level, per eV and atom": 0.29, "the perfect crystal's states there": 0.28}, "PBEsol": {"the residual resistivity, in µΩ·cm": 21.0, "the same from each cell alone, µΩ·cm": [23.0, 21.2, 18.9], "the same from η of 0.2 to 0.6 eV, µΩ·cm": 23.9, "the same for the perfect crystal, which should give zero, µΩ·cm": 0.1, "states at the Fermi level, per eV and atom": 0.31, "the perfect crystal's states there": 0.29}, "LDA": {"the residual resistivity, in µΩ·cm": 20.6, "the same from each cell alone, µΩ·cm": [22.6, 20.8, 18.5], "the same from η of 0.2 to 0.6 eV, µΩ·cm": 23.5, "the same for the perfect crystal, which should give zero, µΩ·cm": 0.1, "states at the Fermi level, per eV and atom": 0.31, "the perfect crystal's states there": 0.29}}, "the methods' range, as % of their mean": 19, "the resistivity over the number of defects for each 100 of all the sites, µΩ·cm": {"r²SCAN": 2.1, "PBEsol": 1.7, "LDA": 1.7}, "each element's rough share of the states at the Fermi level within the atoms' spheres, in r²SCAN, %": {"Hf": 49, "N": 17, "Ta": 34}, "the relaxed cells, in PBEsol": {"density, g/cm³": 14.4, "the perfect crystal's density, g/cm³": 14.1, "swelling over the perfect crystal with as many sites, % by volume (unsure by 0.5 points or more)": -1.9, "the largest principal strain of any cell against the perfect crystal, at equal volumes, % (unsure by up to 2 points)": 0.2, "rms move of the atoms from their sites, Å": 0.04, "shortest and typical distance from an atom of the first element to the nearest of the second, Å": {"Ta–Ta": [2.9, 3.02], "Ta–Hf": [3.03, 3.08], "Ta–N": [2.17, 2.2], "Hf–Hf": [3.1, 3.13], "Hf–N": [2.17, 2.21], "N–N": [2.97, 3.11]}}, "the first cell": {"vectors, Å": [[6.697, -8.928, 6.688], [-11.138, -6.689, -0.014], [4.454, -6.711, -11.157]], "atoms, Å": [["N", -2.2, -17.96, -4.46], ["N", -2.22, -8.92, -8.93], ["N", 6.68, -15.66, -2.22], ["N", 8.93, -13.4, -2.23], ["N", 0.01, -17.85, -2.25], ["N", 2.26, -11.19, -6.69], ["N", 4.45, -8.94, -6.71], ["N", -4.46, -13.41, -6.72], ["N", -0.01, -15.63, -4.45], ["N", 2.23, -13.38, -4.44], ["N", 4.51, -11.2, -4.47], ["N", -4.49, -15.55, -4.49], ["N", 2.25, -15.67, -2.23], ["N", 4.49, -13.38, -2.21], ["N", 6.69, -11.21, -2.26], ["N", -2.2, -15.63, -2.28], ["N", -4.44, -8.86, -6.69], ["N", 4.48, -15.69, -0.06], ["N", 6.67, -13.41, -0.06], ["N", -2.21, -17.87, -0.03], ["N", -2.19, -11.16, -6.73], ["N", -0.03, -8.91, -6.7], ["N", 2.22, -6.73, -6.71], ["N", -6.7, -11.17, -6.7], ["N", -2.21, -13.46, -4.48], ["N", 0.01, -11.16, -4.46], ["N", 2.22, -8.96, -4.47], ["N", 4.48, -6.7, -4.47], ["N", -4.47, -11.16, -4.46], ["N", 0.02, -13.39, -2.27], ["N", 2.25, -11.19, -2.24], ["N", 4.47, -8.94, -2.25], ["N", -4.44, -13.39, -2.25], ["N", 0.06, -15.65, -0.01], ["N", 2.23, -13.35, 0.01], ["N", 4.46, -11.22, -0.02], ["N", -4.44, -15.63, -0.03], ["N", -4.47, -6.72, -4.48], ["N", 4.47, -13.35, 2.24], ["N", 6.69, -11.19, 2.21], ["N", -2.2, -15.63, 2.23], ["N", -2.22, -8.89, -4.47], ["N", -0.03, -6.72, -4.48], ["N", 2.22, -4.48, -4.45], ["N", -6.67, -8.92, -4.43], ["N", -2.22, -11.16, -2.27], ["N", -0.01, -8.94, -2.26], ["N", 2.22, -6.68, -2.23], ["N", -6.69, -11.19, -2.25], ["N", -2.21, -13.39, -0.02], ["N", 0.01, -11.18, -0.01], ["N", 2.23, -8.94, -0.01], ["N", 4.47, -6.65, 0.0], ["N", -4.48, -11.16, -0.01], ["N", 0.03, -13.39, 2.24], ["N", 2.24, -11.17, 2.21], ["N", 4.47, -8.93, 2.24], ["N", -4.44, -13.39, 2.22], ["N", -6.68, -6.72, -2.26], ["N", 2.25, -13.4, 4.43], ["N", 4.45, -11.16, 4.46], ["N", -4.43, -15.61, 4.45], ["N", -4.47, -8.9, -2.26], ["N", -2.24, -6.7, -2.28], ["N", 0.0, -4.48, -2.24], ["N", -8.91, -8.93, -2.23], ["N", -2.25, -8.93, -0.02], ["N", 0.0, -6.69, -0.01], ["N", 2.21, -4.51, -0.04], ["N", -6.69, -8.82, 0.01], ["N", -2.23, -11.17, 2.21], ["N", 0.01, -8.94, 2.25], ["N", 2.24, -6.67, 2.25], ["N", -6.68, -11.16, 2.24], ["N", -2.21, -13.41, 4.45], ["N", 0.01, -11.16, 4.44], ["N", 2.25, -8.93, 4.49], ["N", 4.46, -6.67, 4.48], ["N", 0.0, -17.88, -6.71], ["N", -6.68, -4.41, 0.04], ["N", 6.7, -17.81, -4.47], ["N", 8.94, -15.68, -4.47], ["N", -0.01, -20.11, -4.47], ["N", -4.47, -6.7, -0.01], ["N", -2.23, -4.45, -0.02], ["N", 0.03, -2.24, 0.0], ["N", -8.91, -6.75, -0.02], ["N", -4.47, -8.91, 2.22], ["N", -2.22, -6.69, 2.23], ["N", 0.02, -4.47, 2.23], ["N", -4.46, -15.6, -8.94], ["N", 2.23, -15.63, -6.7], ["N", 4.49, -13.4, -6.7], ["N", 6.68, -11.18, -6.73], ["N", -2.23, -15.58, -6.74], ["N", 2.23, -17.86, -4.46], ["N", 4.51, -15.67, -4.45], ["N", 6.64, -13.27, -4.49], ["N", -2.22, -13.41, -8.94], ["N", 0.0, -11.16, -8.95], ["N", 2.24, -8.93, -8.93], ["N", 4.45, -6.72, -8.92], ["N", -4.47, -11.17, -8.94], ["N", 0.0, -13.39, -6.7], ["Hf", 6.72, -13.38, -6.67], ["Hf", 2.27, -20.11, -4.5], ["Hf", 4.48, -17.88, -4.49], ["Hf", -0.01, -13.38, -8.93], ["Hf", 2.23, -11.17, -8.92], ["Hf", 4.47, -8.96, -8.93], ["Hf", -0.03, -15.67, -6.68], ["Hf", 2.24, -13.41, -6.7], ["Hf", 4.47, -11.18, -6.67], ["Hf", 0.0, -17.86, -4.48], ["Hf", 2.26, -15.59, -4.47], ["Hf", 0.01, -20.1, -2.24], ["Hf", 2.24, -17.88, -2.21], ["Hf", 4.47, -15.57, -2.26], ["Hf", -4.43, -13.38, -8.95], ["Hf", -2.23, -11.18, -8.92], ["Hf", 0.01, -8.95, -8.89], ["Hf", 2.2, -6.69, -8.95], ["Hf", -4.41, -15.67, -6.69], ["Hf", -2.24, -13.34, -6.68], ["Hf", 4.44, -6.7, -6.69], ["Hf", 0.0, -13.37, -4.49], ["Hf", 2.24, -11.19, -4.47], ["Hf", 4.43, -8.92, -4.49], ["Hf", -2.24, -17.87, -2.27], ["Hf", 0.03, -15.6, -2.22], ["Hf", 4.48, -11.2, -2.26], ["Hf", 0.04, -17.89, -0.02], ["Hf", 6.68, -11.17, -0.02], ["Hf", -2.24, -8.98, -6.68], ["Hf", 0.0, -6.69, -6.68], ["Hf", 2.21, -4.48, -6.67], ["Hf", -4.43, -13.36, -4.49], ["Hf", 0.01, -8.95, -4.5], ["Hf", -4.43, -15.64, -2.28], ["Hf", -2.2, -13.38, -2.26], ["Hf", 0.02, -11.18, -2.22], ["Hf", 2.23, -8.92, -2.24], ["Hf", 4.44, -6.71, -2.24], ["Hf", -2.21, -15.63, -0.01], ["Hf", 2.24, -11.17, -0.02], ["Hf", 4.47, -8.93, -0.01], ["Hf", -2.22, -17.85, 2.21], ["Hf", 0.03, -15.6, 2.19], ["Hf", 2.25, -13.4, 2.23], ["Hf", 4.47, -11.15, 2.23], ["Hf", -6.7, -11.17, -4.48], ["Hf", -4.44, -8.96, -4.49], ["Hf", -0.01, -4.49, -4.46], ["Hf", -4.47, -11.13, -2.23], ["Hf", -2.24, -8.94, -2.26], ["Hf", 0.01, -6.71, -2.26], ["Hf", 2.23, -4.45, -2.24], ["Hf", -4.45, -13.39, -0.01], ["Hf", -2.21, -11.16, -0.01], ["Hf", 0.0, -8.93, -0.01], ["Hf", 2.25, -6.72, 0.01], ["Hf", -4.44, -15.64, 2.22], ["Hf", -2.2, -13.4, 2.22], ["Hf", 0.02, -11.18, 2.22], ["Hf", 2.24, -8.94, 2.23], ["Hf", 4.45, -6.7, 2.23], ["Hf", -2.19, -15.66, 4.46], ["Hf", 4.46, -8.94, 4.49], ["Hf", -4.48, -6.69, -2.23], ["Hf", -2.22, -4.46, -2.25], ["Hf", -4.48, -8.93, -0.03], ["Hf", -2.22, -6.7, 0.0], ["Hf", 0.01, -4.45, -0.02], ["Hf", -4.46, -11.15, 2.21], ["Hf", -2.22, -8.93, 2.22], ["Hf", 0.02, -6.7, 2.23], ["Hf", -4.48, -13.37, 4.46], ["Hf", -2.2, -11.16, 4.45], ["Hf", 0.04, -8.91, 4.5], ["Hf", -4.47, -4.46, -0.05], ["Hf", -2.23, -2.22, -0.02], ["Hf", 0.0, -0.02, -0.01], ["Hf", -6.7, -8.95, 2.21], ["Ta", 6.74, -15.54, -4.44], ["Ta", 8.85, -13.5, -4.45], ["Ta", -2.24, -17.82, -6.63], ["Ta", 4.43, -13.46, -4.49], ["Ta", 6.78, -11.05, -4.46], ["Ta", 6.74, -13.45, -2.33], ["Ta", 0.07, -11.14, -6.69], ["Ta", 2.19, -8.98, -6.7], ["Ta", -2.28, -15.72, -4.52], ["Ta", 2.23, -13.45, -2.2], ["Ta", 2.3, -15.52, -0.02], ["Ta", 4.45, -13.49, 0.06], ["Ta", -4.46, -11.16, -6.69], ["Ta", -2.23, -11.17, -4.52], ["Ta", 2.25, -6.72, -4.47], ["Ta", 0.0, -13.41, -0.05], ["Ta", -2.28, -6.61, -4.55], ["Ta", 0.03, -13.38, 4.52], ["Ta", 2.2, -11.19, 4.44], ["Ta", -6.68, -9.0, -2.17], ["Ta", 0.0, -2.24, -2.23], ["Ta", -6.73, -11.07, -0.04], ["Ta", 2.25, -4.41, 2.14], ["Ta", -8.86, -9.01, 0.0], ["Ta", -6.7, -6.58, -0.04]]}, "run_times": ["relaxations with the learned potential PET-MAD, and not DFT, 4 runs (208 atoms): 17 to 43 s each on 4 vCPUs (AMD EPYC, Intel Xeon).", "PBEsol relaxation, in VASP, 6 runs (208 atoms): 540 to 7,240 s each on 32 vCPUs (AMD EPYC, Intel Xeon).", "r²SCAN single point with optical matrix elements, in VASP, 6 runs (208 atoms): 1,180 to 3,985 s each on 32 vCPUs (AMD EPYC, Intel Xeon).", "PBEsol single point with optical matrix elements, in VASP, 6 runs (208 atoms): 1,221 to 1,750 s each on 32 vCPUs (AMD EPYC, Intel Xeon).", "LDA single point with optical matrix elements, in VASP, 6 runs (208 atoms): 1,172 to 2,311 s each on 32 vCPUs (AMD EPYC)."]}